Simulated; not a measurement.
{"formula": "Ba8As3P2", "space_group": "P2/m", "property": "a calculation that gave no result", "of": {"calculation": "magnetocrystalline anisotropy", "settings": {"functional": "r2SCAN", "self-consistent": false}}, "method": {"name": "magnetocrystalline anisotropy, for the crystal as relaxed in r²SCAN+rVV10", "program": "dft"}, "notes": ["The remaining notes are on the crystal's structure and ground state.", "r²SCAN+rVV10 can choose the wrong magnetic order, or give one to a crystal that really has none."], "caution": "The crystal's structure or ground state is in some doubt; see the notes after the results.", "structure": {"cell": {"a": 8.811, "b": 5.083, "c": 12.355, "beta": 104.22}, "sites": [["Ba", "2m", 0.1239, 0, 0.3953], ["Ba", "2m", 0.3622, 0, 0.1511], ["Ba", "2n", 0.1036, 0.5, 0.8571], ["Ba", "2n", 0.3607, 0.5, 0.6019], ["As", "1a", 0, 0, 0], ["As", "2n", 0.2715, 0.5, 0.307], ["P", "2m", 0.2348, 0, 0.6904]], "relaxed_in": "r²SCAN+rVV10", "starting_structure": "a calculated one from the Alexandria database"}, "ground_state": {"method": "r²SCAN+rVV10", "program": "dft", "energy_above_hull_meV_per_atom": 95, "magnetic_order": "ferromagnetic", "kind_of_order_is_decided_in_this_method": false}, "notes_on_the_results": {"notes": ["The anisotropy is not settled, since in r²SCAN the moments shrink to 0.03 μB or less, from 0.03 in the ground state.", "The remaining notes are on the crystal's structure and ground state.", "The crystal's relaxation moved far from the starting structure.", "The crystal's strongest bonds, judged by their lengths, formed layers before its relaxation, and now form a three-dimensional network.", "The magnetic order is undecided, since a rougher run with opposed spins, which are slight within the atomic spheres, ended near or below parallel spins and wasn't followed up.", "In r²SCAN+rVV10, a gap as narrow as this crystal's is often half the real one, or less."]}, "run_times": {"this_calculation": ["r²SCAN single point with force-theorem magnetic anisotropy, stopped by an error (13 atoms, 30 k-points, spin-polarised): 72 s on 16 vCPUs (Intel Xeon).", "r²SCAN single point (13 atoms, 30 k-points, spin-polarised): 31 s on 4 vCPUs (Intel Xeon).", "Together these used 21 vCPU-minutes."]}}